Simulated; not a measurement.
{"formula": "RbNa2AlF6", "space_group": "P2_1/c", "property": "effective masses", "method": {"name": "r²SCAN without spin–orbit coupling or phonons, as the bare bands' conductivity masses, averaged over each edge's carriers at 300 K", "program": "The DFT code and BoltzTraP2 26.3.1", "known_error": "We have no test on bands as narrow as its holes', whose masses depend strongly on the functional, and whose real carriers often hop as small polarons, while in our tests the electrons' masses of 12 semiconductors were 8% off HSE06's."}, "notes": ["A carrier's mass is the harmonic mean over directions.", "The distance to the next band is the least at one k-point, among the states within 0.1 eV of the edge.", "Coordinates of k are in the reciprocal axes of the conventional cell.", "The remaining notes are on the crystal's structure and ground state.", "The gap of a halide in r²SCAN is typically 25 to 35% too narrow, by our tests."], "values": {"electron_mass_mₑ": 0.56, "electron_masses_by_direction_mₑ": {"along b": 0.55, "at 5° from the normal to the ab plane": 0.56, "at 5° from a": 0.57}, "electron_density_of_states_mass_mₑ": 0.55, "effective_density_of_conduction_states_at_300_K_per_cm3": 1e+19, "conduction_bottom_at": "Γ", "distance_to_the_next_conduction_band_eV": 1.91, "hole_mass_mₑ": 17, "hole_masses_by_direction_mₑ": {"along b": 13, "at 10° from the normal to the ab plane": 14, "at 10° from a": 30}, "hole_density_of_states_mass_mₑ": 17, "effective_density_of_valence_states_at_300_K_per_cm3": 1.7e+21, "valence_top_at": "zone-boundary point k = (0.5, 0, 0)", "distance_to_the_next_valence_band_eV": 0.0}, "structure": {"cell": {"a": 5.777, "b": 5.788, "c": 10.024, "beta": 124.21}, "sites": [["Rb", "2a", 0, 0, 0], ["Na", "4e", 0.287, 0.0781, 0.7785], ["Al", "2d", 0.5, 0, 0.5], ["F", "4e", 0.1482, 0.0427, 0.3179], ["F", "4e", 0.3621, 0.6191, 0.1099], ["F", "4e", 0.4779, 0.212, 0.0589]], "relaxed_in": "r²SCAN", "starting_structure": "a calculated one from the Alexandria database"}, "ground_state": {"method": "r²SCAN", "program": "dft", "energy_above_hull_meV_per_atom": 70, "magnetic_order": "none"}, "run_times": {"this_property": ["r²SCAN single point with band energies, 5 runs (20 atoms, 36 k-points): from 10 s (bands at 63 k-points) to 26 s (bands at 320 k-points) on 16 vCPUs (Intel Xeon), summing to 88 s.", "BoltzTraP2, band interpolation and Boltzmann transport (20 atoms, 11 bands, 472 irreducible k-points): 9 s on 4 vCPUs (AMD EPYC).", "Together these used 24 vCPU-minutes."]}}